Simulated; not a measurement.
{"formula": "Tb(HCO2)3", "space_group": "R3m", "property": "elastic stiffness", "method": {"name": "r²SCAN, from the stresses under strains of about 1% with the atoms relaxed, at 0 K", "program": "our DFT code", "known_error": "In our tests of r²SCAN on semiconductors and insulators without moments, the bulk modulus was typically 6% from the measured one (167 crystals), and the shear modulus 4%, mostly too high (57)."}, "notes": ["The constants are the independent ones, in Voigt's notation, with x along a and y in the plane of a and b.", "The first three moduli are a polycrystal's, as Hill's means of Reuss's and Voigt's bounds, and they give the sound speeds and the Debye temperature. The hydrostatic bulk modulus is a single crystal's, in the limit of zero pressure. The minimum conductivity is Cahill's estimate of what vibrations alone would carry in the same solid fully disordered, at high temperature, and isn't the crystal's.", "Cahill's estimate counts every atom, as if the stiff vibrations within a molecule carried heat like the rest, so it may be far too high.", "An elastically stable crystal can still have unstable vibrations.", "With 4f held in the core, any softening from those electrons' order or their response to a strain is left out. In our tests on 19 such crystals of trivalent lanthanides, eight of them elements, the bulk modulus was typically 4% from the measured one.", "The remaining notes are on the crystal's structure and ground state.", "Tb is calculated as trivalent, with its 4f electrons held in the core, so their moment and levels are left out. Its PAW file is pslibrary's, regenerated with an added f projector that was set by agreement with VASP.", "Tb's filled 4f level can really lie above the anions' bands, and narrow the gap greatly.", "The gap in r²SCAN is usually too narrow, unless a real 4f level lies inside it."], "values": {"bulk_modulus_GPa": 93.2, "shear_modulus_GPa": 38.4, "young_modulus_GPa": 101, "poisson_ratio": 0.32, "elastically_stable": true, "elastic_constants_GPa": {"C11": 154, "C12": 81.4, "C13": 57.0, "C33": 144, "C44": 37.8, "C14": -8.5}, "density_g_per_cm3": 3.96, "hydrostatic_bulk_modulus_GPa": 92.7, "bulk_modulus_bounds_GPa": [92.7, 93.7], "shear_modulus_bounds_GPa": [37.2, 39.6], "universal_anisotropy_index": 0.32, "bulk_over_shear_modulus": 2.43, "young_moduli_along_x_y_z_GPa": [101, 101, 116], "linear_compressibilities_along_x_y_z_per_TPa": [3.17, 3.17, 4.44], "longitudinal_sound_speed_km_per_s": 6.04, "transverse_sound_speed_km_per_s": 3.11, "mean_sound_speed_km_per_s": 3.49, "debye_temperature_K": 490, "minimum_lattice_thermal_conductivity_W_per_m_K": 1.5}, "structure": {"cell": {"a": 10.377, "c": 3.968}, "sites": [["Tb", "3a", 0, 0, 0], ["H", "9b", 0.1614, 0.8386, 0.4752], ["C", "9b", 0.1797, 0.8203, 0.212], ["O", "9b", 0.1317, 0.8683, 0.9836], ["O", "9b", 0.2493, 0.7507, 0.1608]], "relaxed_in": "r²SCAN", "starting_structure": "a calculated one from the Materials Project"}, "ground_state": {"method": "r²SCAN", "program": "our DFT code", "energy_above_hull_meV_per_atom": 128, "magnetic_order_without_4f_moments": "none"}, "run_times": {"this_property": ["Our DFT code, r²SCAN relaxation in a fixed cell for the elastic constants, 4 runs (13 atoms, 200 k-points): from 15 s (6 steps) to 19 s (5 steps) on 16 vCPUs (AMD EPYC), summing to 66 s.", "Our DFT code, r²SCAN relaxation in a fixed cell for the elastic constants (13 atoms, 200 k-points, 2 steps): 16 s on 4 vCPUs (AMD EPYC).", "Together these used 19 vCPU-minutes."]}}